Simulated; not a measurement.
{"formula": "TmNiBi", "space_group": "F-43m", "property": "surface energy and band edges", "of": {"face": "(1 0 0)", "terminations": ["Ni, with TmBi at 1.59 Å beneath it as cut", "TmBi, with Ni at 1.59 Å beneath it as cut"]}, "method": {"name": "r²SCAN on a slab, with HSE06 for the band edges that are marked so", "program": "our DFT code", "known_error": "In our tests on ten faces, ionisation energies were on average 0.4 eV off in HSE06 and 0.8 in r²SCAN, and up to 1.1 and 1.7 too low (MgO), and seven faces' affinities 0.3 and 0.4 eV off on average, and up to 0.9 and 1.2; the surface energy is untested."}, "notes": ["The slab has no spin, so any moment that Ni would take up at the face is left out.", "The band edges given are the crystal's own.", "The surface stress is rough: in our test on one face of a metal, it went from 0.8 to 1.9 N/m with the mesh and the thickness.", "The cut breaks 9.9 Ni–Bi (2.76 Å), 9.9 Tm–Bi (3.19 Å) and 9.9 Tm–Ni (2.76 Å) bonds per nm², for the two new faces together.", "The slab's two sides differ, so its energy and stress are their means, and any pair of numbers is in the order of the terminations.", "The band edges leave out the 4f levels of Tm, which may really lie in the gap and set the ionisation energy or the affinity.", "The slab is bare and stoichiometric. A learned potential (PET-OMat) chose its cut and starting positions, from which r²SCAN relaxed it, with its middle held. A reconstruction may have been missed.", "The remaining notes are on the crystal's structure and ground state.", "Tm is calculated as trivalent, with its 4f electrons held in the core, so their moment and levels are left out. Its PAW file is pslibrary's, regenerated with an added f projector that was set by agreement with VASP.", "Tm's empty 4f level may really lie below the conduction band, and narrow the gap.", "Without spin–orbit coupling, the gap in r²SCAN of a compound of Pb, Bi or Po can be far wider than the real one, as it is in PbTe and Bi₂Te₃.", "The ground state's values with spin–orbit coupling are our DFT code's without it, plus the changes that VASP finds in r²SCAN, since our DFT code can't add it with our PAW files that hold 4f electrons in the core."], "caution": "Some of these results are doubtful; see the notes after them.", "structure": {"cell": {"a": 6.37}, "sites": [["Tm", "4a", 0, 0, 0], ["Ni", "4c", 0.25, 0.25, 0.25], ["Bi", "4b", 0.5, 0.5, 0.5]], "relaxed_in": "r²SCAN", "starting_structure": "a calculated one from the Materials Project", "slab": {"atoms": 21, "thickness_A": 22.3, "surface_cell": {"a": 4.5, "b": 4.5, "gamma": 90.0}}}, "values": {"mean_surface_energy_J_per_m2": 1.29, "ionisation_energy_eV": [3.65, 3.37], "electron_affinity_eV": [3.4, 3.12], "ionisation_energy_hse06_eV": [3.63, 3.37], "electron_affinity_hse06_eV": [3.37, 3.11], "work_function_eV": [3.39, 3.11], "mean_tensile_surface_stress_averaged_over_directions_N_per_m": 0.1, "outer_atoms_move_out_from_slab_middle_A": [{"Ni": -0.35}, {"Tm": -0.1, "Bi": 0.1}]}, "ground_state": {"method": "r²SCAN", "program": "our DFT code", "energy_above_hull_meV_per_atom": 0, "magnetic_order_without_4f_moments": "none"}, "notes_on_the_results": {"notes": ["The slab has next to no gap, because its faces have states of their own or charge passes between them. Moments or a larger reconstruction could open a gap and lower the energy.", "HSE06 was run on a mesh that is coarse for a slab with no gap, so its band edges are less sure.", "The values leave out spin–orbit coupling, which takes the crystal's gap from 0.26 to 0.21 eV, and can move both band edges.", "Another cut of this face gives 1.26 J/m².", "The remaining notes are on the crystal's structure and ground state.", "The ground state's band edges weren't searched for again with spin–orbit coupling, so its gap with that may be too wide."]}, "run_times": {"this_property": ["The learned potential PET-OMat, first guess at the structure, which DFT may not use (3 atoms): 9 s on 4 vCPUs (AMD EPYC).", "The learned potential PET-OMat, screening and relaxations of candidate slabs, 3 runs (at most 128 atoms): from 17 s (1 face) to 68 s (8 faces) on 16 vCPUs (Intel Xeon), summing to 1.8 min.", "Our DFT code, r²SCAN relaxation in a fixed cell, 11 runs (cell with vacuum): from 15 s (12 atoms, 64 k-points, 4 steps) to 77 s (42 atoms, 36 k-points, 4 steps) on 16 vCPUs (AMD EPYC), summing to 5.9 min.", "Our DFT code, r²SCAN relaxation in a fixed cell (12 atoms, 25 k-points, cell with vacuum, 4 steps): 25 s on 4 vCPUs (AMD EPYC).", "Our DFT code, r²SCAN single point, 9 runs (cell with vacuum): from 25 s (18 atoms, 144 k-points) to 88 s (42 atoms, 81 k-points) on 16 vCPUs (AMD EPYC), summing to 6.9 min.", "Our DFT code, r²SCAN single point, 13 runs: from 12 s (3 atoms, 539 k-points) to 88 s (3 atoms, 3,132 k-points) on 4 vCPUs, summing to 10 min.", "Our DFT code, r²SCAN single point with band energies, 3 runs (cell with vacuum): from 44 s (21 atoms, 144 k-points, bands at 28 k-points) to 1.7 min (42 atoms, 81 k-points, bands at 16 k-points) on 16 vCPUs (AMD EPYC), summing to 4.1 min.", "Our DFT code, r²SCAN single point with band energies, 2 runs (3 atoms, bands at 1 k-point): 5 s (6×6×6 k-mesh) and 5 s (7×7×7 k-mesh) on 4 vCPUs (AMD EPYC).", "Our DFT code, HSE06 single point, 5 runs: from 12 s (3 atoms, 6×6×6 k-mesh) to 36 min (30 atoms, 16 k-points, cell with vacuum) on 16 vCPUs (AMD EPYC), summing to 67 min.", "Our DFT code, HSE06 single point with band energies (3 atoms, 6×6×6 k-mesh, bands at 2 k-points): 23 s on 16 vCPUs (AMD EPYC).", "Together these used 24 vCPU-hours.", "These runs were for 4 cuts of its faces together."]}}